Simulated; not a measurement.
{"formula": "MgZn2O3", "space_group": "Imm2", "property": "spin–orbit splittings at the band edges", "method": {"name": "r²SCAN with spin–orbit coupling", "program": "dft", "known_error": "In our tests on 11 semiconductors with no atom heavier than tellurium, r²SCAN's split-off energies were typically 5% under the measured ones (in Carrier and Wei, arXiv:cond-mat/0403409), while its gaps are usually too narrow, and its spin splittings have had only one test against measurement (Sakano et al., arXiv:1205.3005)."}, "notes": ["The bands, and so the gap, were made self-consistent with spin–orbit coupling, with no atom moved.", "The remaining notes are on the crystal's structure and ground state.", "The gap of an oxide of Zn, Cd, In or tetravalent Sn in r²SCAN is often half the real one."], "structure": {"cell": {"a": 3.231, "b": 9.661, "c": 4.536}, "sites": [["Mg", "2a", 0, 0, 0], ["Zn", "4d", 0, 0.3334, 0.0038], ["O", "2b", 0, 0.5, 0.2558], ["O", "4d", 0, 0.1656, 0.252]], "relaxed_in": "r²SCAN", "starting_structure": "a calculated one from the Alexandria database"}, "values": {"r²SCAN_gap_without_the_coupling_eV": 1.99, "r²SCAN_gap_with_the_coupling_eV": 1.98, "valence_top_at": "Γ", "conduction_bottom_at": "Γ", "valence_spin_splitting_meV": 1, "valence_spin_splitting_coefficient_α_eV_Å": 0.07, "conduction_spin_splitting_meV": 0, "conduction_spin_splitting_coefficient_α_eV_Å": "under 0.05"}, "measured": ["Measured on MgZn2O3 (alloy, P63mc): band gap 3.99 eV (film, optical transmission)."], "ground_state": {"method": "r²SCAN", "program": "dft", "energy_above_hull_meV_per_atom": 47, "magnetic_order": "none"}, "notes_on_the_results": {"notes": ["Without the coupling, the valence edge at Γ has three levels within 112 meV. With it, the second pair of levels there lies 86 meV lower than the first, and the third 118 meV lower. The closest fit to one threefold level has a split-off energy of 28 meV. That doesn't count as a value, since unrelated levels can fit so small an energy by chance.", "Without the coupling, the conduction edge isn't a threefold level that lies clear of the other bands, so it gets no split-off energy.", "Spins at the valence edge: the band's two branches lie within 1 meV of each other. Near Γ they part by 2αk, with a linear coefficient α of 0.07 eV Å along [1 0 0] and next to nothing across it. The spins keep mostly to one axis, along [0 1 0]. Their component along it makes up 99% of their squared length, with each direction of k weighted by its splitting squared.", "Spins at the conduction edge: the band's two branches lie within 1 meV of each other. Near Γ they have no splitting that is linear in k, or one with a coefficient under 0.05 eV Å."]}, "run_times": {"this_property": ["r²SCAN+SOC single point with band energies (6 atoms, 128 k-points, with a search for the band edges): 13 s on 16 vCPUs (AMD EPYC)."]}}